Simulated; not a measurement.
{"material": "YPt₃ on c-BN(001)", "family": "contacts to nitride semiconductors", "design": {"semiconductor": "c-BN", "face": "(001)", "contact": "YPt3"}, "name": "YPt₃ on c-BN(001)", "semiconductor": "c-BN", "semiconductor_face": "(001)", "contact": "YPt3", "contact_structure": "relaxed from COD 1537937", "contact_space_group": "Pm-3m", "spin": "none, so any magnetic order is left out", "terminating_element": null, "segregated_element": null, "method": "Periodic cells of alternating semiconductor and contact, each with two interfaces and its own orientation of the contact, which takes the strain. The learned potential PET-MAD chose each cell's endings and arrangement. Our DFT code then relaxed all but the semiconductor's middle in r²SCAN (PAW, 480 eV). A barrier joins r²SCAN's Fermi level to the bulk's HSE06 band edges through the electrostatic potential in that middle, with spin–orbit coupling in the valence edge. It and the interface energy are means of the cell's two interfaces. The interface energy is against the bulk semiconductor and the strained contact, whose strain energy is the learned potential's, at the chemical potentials given, which are in the middle of any range that is left free, and against the pure element for any added atoms. That with no reservoir has each cell at the potentials that favour it least, of those that the two crystals allow. A relaxation has settled once its forces are under 0.12 eV/Å and the next step promises under 0.03 eV, or once they are under 0.35 eV/Å and two steps have gained under 0.03 eV.", "check_against_measurements": {"summary": "This method failed its comparison with measurements on such contacts. Against published electron barriers of 13 contacts on GaN and AlN, it was 1.16 eV off (root mean square), though studies of n-type and p-type layers differ by more than that among themselves. Within one study, the difference between two contacts was 1.00 eV off, which is worse than the 0.42 eV of predicting none. AlGaN₂, BN, most compounds and interface energies are unchecked. That comparison came before the search was made to favour stoichiometric faces, and a rerun of most of its cases was still worse than predicting none. The calculated gaps of GaN and AlN are 3.15 and 5.61 eV, against a measured 3.43 (Liu et al., MRS Proceedings) and 6.02 (Physical Review B 82, 075208, 2010). So these values are this method's, and aren't known to be a real contact's.", "properties": {}}, "notes": ["with one cell, the barrier is that of the arrangement found, and another search could give a different one", "every interface is clean and at 0 K; the search lets the outer 3 to 4 Å of each crystal mix, which for a reactive metal can take up most or all of the contact, as that may be only 11 Å thick", "the search is short and can miss the lowest arrangement, and the barriers have no image lowering or band bending", "the k-mesh is shifted to leave out the zone's centre, so states at a band's very edge aren't sampled; a negative barrier means that the Fermi level lies in the band, and its size is rough", "VASP supplied the band edges' small steps from the k-mesh to the true extrema, and the spin–orbit shift", "in choosing the cells, any more or less N than a stoichiometric face has was priced at whichever end of the semiconductor's range of chemical potentials favours it least"], "electron_barrier_eV": 3.92, "hole_barrier_eV": 1.86, "hse06_band_gap_eV": 5.78, "interface_energy_J_per_m2": 3.36, "interface_energy_with_no_reservoir_J_per_m2": 4.38, "values_are": "means over the cells", "cells_without_a_result": 0, "barrier_standard_error_eV": 0.27, "barrier_standard_error_is": "from the 0.27 eV by which such a contact's cells usually scatter", "chemical_potentials_against_the_elements_eV": {"B": -1.32, "N": -1.32, "Y": -2.14, "Pt": -0.71}, "cells": [{"contact_face": "(100)", "contact_strains_percent": [-1.4, -1.4], "area_angstrom2": 32.6, "formula": "B41N40Pt20Y8", "electron_barrier_eV": 3.92, "hole_barrier_eV": 1.86, "interface_energy_J_per_m2": 3.36, "k_mesh": [6, 6, 1], "largest_force_eV_per_angstrom": 0.251, "relaxation_settled": true, "thickest_mixed_layer_angstrom": 0.0, "contact_atoms": 28, "contact_atoms_over_3.6_angstrom_from_the_semiconductors": 20, "structure_from_the_learned_potential": {"lattice_angstrom": [[2.555, 5.11, 0.0], [-5.11, 2.555, 0.0], [-1.465, -0.592, 30.185]], "species": ["Pt", "Pt", "Pt", "Pt", "Pt", "Pt", "Y", "Y", "B", "B", "B", "N", "N", "N", "N", "N", "B", "B", "B", "B", "B", "N", "N", "N", "N", "N", "B", "B", "B", "B", "B", "N", "N", "N", "N", "N", "B", "B", "B", "B", "B", "N", "N", "N", "N", "N", "B", "B", "B", "B", "B", "N", "N", "N", "N", "N", "B", "B", "B", "B", "B", "N", "N", "N", "N", "N", "B", "B", "B", "B", "B", "N", "N", "N", "N", "N", "B", "B", "B", "B", "B", "N", "N", "N", "N", "N", "B", "B", "B", "Y", "Y", "Pt", "Pt", "Pt", "Pt", "Pt", "Pt", "Pt", "Pt", "Y", "Y", "Pt", "Pt", "Pt", "Pt", "Pt", "Pt", "Y", "Y"], "cartesian_positions_angstrom": [[0.409, 1.43, -10.992], [-2.166, 2.73, -10.927], [-0.909, 5.265, -10.849], [1.701, 3.988, -10.842], [-0.258, 3.139, -9.037], [-3.938, 2.46, -8.912], [0.842, 5.771, -8.663], [-2.571, 5.004, -8.323], [-0.05, 2.626, -7.097], [-4.861, 2.532, -7.061], [-2.762, 2.553, -7.066], [-0.03, 1.289, -6.37], [-2.538, 1.316, -6.332], [-2.57, 6.444, -6.313], [-2.558, 3.79, -6.309], [0.004, 3.758, -6.25], [-1.272, 6.358, -5.446], [1.276, 3.848, -5.433], [-1.272, 3.834, -5.434], [-1.319, 1.28, -5.41], [-3.786, 3.846, -5.386], [-1.278, 5.106, -4.522], [-3.836, 2.554, -4.508], [-3.82, 5.11, -4.507], [1.266, 5.117, -4.511], [-1.278, 2.548, -4.496], [-0.002, 5.111, -3.612], [-2.554, 2.554, -3.605], [-2.548, 5.111, -3.61], [-0.003, 0.003, -3.613], [0.001, 2.553, -3.609], [0.0, 6.387, -2.71], [-2.555, 3.832, -2.71], [-2.555, 6.387, -2.71], [0.0, 1.278, -2.71], [0.0, 3.832, -2.71], [1.278, 3.832, -1.807], [-1.278, 1.278, -1.807], [-1.278, 3.832, -1.807], [-1.278, 6.387, -1.807], [-3.832, 3.832, -1.807], [1.278, 5.11, -0.903], [-1.278, 2.555, -0.903], [-1.278, 5.11, -0.903], [-3.832, 2.555, -0.903], [-3.832, 5.11, -0.903], [-2.555, 5.11, 0.0], [0.0, 0.0, 0.0], [0.0, 2.555, 0.0], [0.0, 5.11, 0.0], [-2.555, 2.555, 0.0], [-2.555, 6.387, 0.903], [0.0, 1.278, 0.903], [0.0, 3.832, 0.903], [0.0, 6.387, 0.903], [-2.555, 3.832, 0.903], [-1.278, 3.832, 1.807], [-1.278, 6.387, 1.807], [-3.832, 3.832, 1.807], [1.278, 3.832, 1.807], [-1.278, 1.278, 1.807], [-1.278, 5.11, 2.71], [-3.832, 2.555, 2.71], [-3.832, 5.11, 2.71], [1.278, 5.11, 2.71], [-1.278, 2.555, 2.71], [0.002, 2.558, 3.612], [0.002, 5.105, 3.609], [-2.556, 2.556, 3.608], [-2.556, 5.11, 3.604], [0.003, 0.004, 3.612], [-2.56, 3.833, 4.494], [0.003, 6.376, 4.506], [0.009, 1.287, 4.51], [-2.552, 6.391, 4.506], [-0.001, 3.833, 4.521], [-1.26, 6.344, 5.385], [-3.828, 3.876, 5.409], [-1.273, 3.831, 5.432], [-1.257, 1.279, 5.433], [1.25, 3.828, 5.445], [-1.353, 2.552, 6.246], [-1.316, 5.115, 6.308], [1.336, 5.122, 6.312], [-3.793, 5.092, 6.329], [-3.82, 2.586, 6.373], [-2.556, 5.322, 7.059], [-2.578, 7.412, 7.065], [-2.481, 2.603, 7.095], [-0.098, 5.104, 8.326], [0.698, 1.686, 8.675], [-2.644, 6.483, 8.917], [-1.938, 2.779, 9.034], [-1.093, 0.827, 10.84], [0.186, 3.439, 10.85], [-2.35, 4.694, 10.919], [-3.649, 2.117, 10.987], [-1.74, 2.786, 13.022], [-2.987, 6.61, 13.015], [-0.425, 5.319, 13.016], [-4.3, 4.072, 12.984], [-3.633, 2.136, 15.091], [0.203, 3.414, 15.084], [-1.078, 0.857, 15.095], [-2.357, 4.691, 15.092], [-1.721, 2.75, 17.156], [-2.989, 6.611, 17.165], [-0.456, 5.297, 17.197], [-4.255, 4.064, 17.168]]}, "structure_relaxed_in_r2scan": {"lattice_angstrom": [[2.555, 5.11, 0.0], [-5.11, 2.555, 0.0], [-1.494, -0.696, 29.99]], "species": ["Pt", "Pt", "Pt", "Pt", "Pt", "Pt", "Y", "Y", "B", "B", "B", "N", "N", "N", "N", "N", "B", "B", "B", "B", "B", "N", "N", "N", "N", "N", "B", "B", "B", "B", "B", "N", "N", "N", "N", "N", "B", "B", "B", "B", "B", "N", "N", "N", "N", "N", "B", "B", "B", "B", "B", "N", "N", "N", "N", "N", "B", "B", "B", "B", "B", "N", "N", "N", "N", "N", "B", "B", "B", "B", "B", "N", "N", "N", "N", "N", "B", "B", "B", "B", "B", "N", "N", "N", "N", "N", "B", "B", "B", "Y", "Y", "Pt", "Pt", "Pt", "Pt", "Pt", "Pt", "Pt", "Pt", "Y", "Y", "Pt", "Pt", "Pt", "Pt", "Pt", "Pt", "Y", "Y"], "cartesian_positions_angstrom": [[0.49, 1.5, -10.964], [-2.116, 2.836, -10.851], [-0.858, 5.346, -10.868], [1.786, 4.062, -10.792], [-0.148, 3.209, -9.015], [-3.932, 2.472, -8.873], [0.896, 5.874, -8.733], [-2.457, 4.997, -8.291], [-0.046, 2.599, -7.106], [-4.885, 2.525, -7.05], [-2.75, 2.566, -7.051], [-0.036, 1.272, -6.37], [-2.536, 1.313, -6.355], [-2.572, 6.446, -6.306], [-2.562, 3.798, -6.298], [-0.009, 3.747, -6.275], [-1.267, 6.357, -5.446], [1.269, 3.847, -5.43], [-1.28, 3.831, -5.422], [-1.326, 1.277, -5.415], [-3.789, 3.849, -5.378], [-1.276, 5.108, -4.527], [-3.835, 2.56, -4.508], [-3.828, 5.112, -4.514], [1.263, 5.117, -4.519], [-1.281, 2.542, -4.499], [-0.002, 5.11, -3.612], [-2.557, 2.552, -3.602], [-2.553, 5.112, -3.615], [-0.003, 0.002, -3.614], [-0.003, 2.553, -3.609], [0.0, 6.387, -2.71], [-2.555, 3.832, -2.71], [-2.555, 6.387, -2.71], [0.0, 1.278, -2.71], [0.0, 3.832, -2.71], [1.278, 3.832, -1.807], [-1.278, 1.278, -1.807], [-1.278, 3.832, -1.807], [-1.278, 6.387, -1.807], [-3.832, 3.832, -1.807], [1.278, 5.11, -0.903], [-1.278, 2.555, -0.903], [-1.278, 5.11, -0.903], [-3.832, 2.555, -0.903], [-3.832, 5.11, -0.903], [-2.555, 5.11, 0.0], [0.0, 0.0, 0.0], [0.0, 2.555, 0.0], [0.0, 5.11, 0.0], [-2.555, 2.555, 0.0], [-2.555, 6.387, 0.903], [0.0, 1.278, 0.903], [0.0, 3.832, 0.903], [0.0, 6.387, 0.903], [-2.555, 3.832, 0.903], [-1.278, 3.832, 1.807], [-1.278, 6.387, 1.807], [-3.832, 3.832, 1.807], [1.278, 3.832, 1.807], [-1.278, 1.278, 1.807], [-1.278, 5.11, 2.71], [-3.832, 2.555, 2.71], [-3.832, 5.11, 2.71], [1.278, 5.11, 2.71], [-1.278, 2.555, 2.71], [0.0, 2.556, 3.612], [0.002, 5.108, 3.614], [-2.556, 2.558, 3.608], [-2.558, 5.112, 3.602], [0.001, 0.002, 3.613], [-2.567, 3.837, 4.498], [0.0, 6.382, 4.514], [0.007, 1.291, 4.52], [-2.552, 6.391, 4.509], [-0.003, 3.83, 4.526], [-1.263, 6.341, 5.379], [-3.831, 3.878, 5.413], [-1.279, 3.832, 5.422], [-1.264, 1.283, 5.428], [1.245, 3.818, 5.446], [-1.362, 2.56, 6.273], [-1.311, 5.113, 6.3], [1.337, 5.125, 6.305], [-3.797, 5.087, 6.355], [-3.834, 2.588, 6.366], [-2.544, 5.296, 7.056], [-2.582, 7.439, 7.048], [-2.51, 2.61, 7.105], [-0.113, 5.029, 8.292], [0.746, 1.672, 8.735], [-2.644, 6.496, 8.876], [-1.914, 2.725, 9.017], [-1.069, 0.794, 10.8], [0.225, 3.436, 10.867], [-2.285, 4.692, 10.859], [-3.622, 2.085, 10.97], [-1.666, 2.753, 12.913], [-2.965, 6.62, 12.969], [-0.416, 5.322, 12.972], [-4.22, 4.044, 12.914], [-3.569, 2.131, 14.988], [0.236, 3.396, 14.972], [-1.043, 0.858, 15.009], [-2.309, 4.666, 15.026], [-1.676, 2.756, 17.084], [-2.941, 6.581, 17.026], [-0.384, 5.297, 17.08], [-4.242, 4.04, 17.03]]}}], "notes_on_the_results": {"notes": ["the search could add or remove atoms at the chemical potentials given, as if from a reservoir, and the interface energy includes what that gained; had the two crystals been their only source, with pure elements left over, the same cells would give 4.38 J/m², or less if those elements reacted in turn"]}, "run_times": ["structure search with the learned potential PET-MAD (109 atoms): 645 s on 16 vCPUs (Intel Xeon).", "r²SCAN relaxation in our DFT code (109 atoms): 258 s on 16 vCPUs (AMD EPYC).", "r²SCAN single point in our DFT code (109 atoms): 200 s on 16 vCPUs (AMD EPYC)."]}